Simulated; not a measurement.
{"molecule": "WF3Cl", "what": "The cross section and rate for the ionisation of chlorotrifluorotungsten by electrons, with its polarisability, in the gas", "formula": "ClF3W", "about": "Each species is calculated as one molecule in vacuum, in its lowest form found. Molecules are chosen to fill series, and some have never been made.", "series": ["The ions of MF3Cl, in the gas", "The ions of WF3X, in the gas", "The ions of WFₙCl, in the gas", "The ions of WF₄₋ₙClₙ, in the gas", "The ions of WF3Clₙ, in the gas"], "method": {"structure": "The lowest form found of the neutral, a singlet, from starts that the learned potential OrbMol-v2 proposed. It was relaxed in ωB97X-D3(BJ), in PySCF.", "cross_section": "The binary-encounter-Bethe (BEB) model of Kim and Rudd (Phys. Rev. A 50, 3954), a formula with no fitted constant, on the binding and kinetic energies of Hartree–Fock orbitals from PySCF 2.15.1. Those are in def2-TZVP. The level with the largest share (98%) of the orbital that ωB97X-D3(BJ)'s ion lacks is moved to ωB97M-V's vertical ionisation energy, as is any that lies above that, and the others keep Hartree–Fock's energies, which are often too deep. The rates depend strongly on those levels, so they're rougher than the peak. It's the total over all the ions that a collision gives, but leaves out excitation followed by autoionisation. Orbitals of like energies are listed together. Atoms beyond Ne have that basis uncontracted, and SBKJC core potentials, after Huo and Kim (Chem. Phys. Lett. 319, 576). Ionisation from those cores is left out.", "on_G₀W₀'s_levels": "The same sum, on ωB97X-D3(BJ)'s orbitals in that basis, with their binding energies from PySCF's G₀W₀ (density-fitted, by analytic continuation), and with no level moved. Each estimates a band of the photoelectron spectrum, without spin–orbit coupling, though beyond about 20 eV a real band often breaks up into satellites. Levels that DFT puts deeper than 40 eV only keep DFT's energies, and are marked so. A level's make-up is Löwdin's, in the free atoms' orbitals.", "dipole_and_polarisability": "ωB97M-V without its VV10 term, in PySCF, with all electrons in x2c-TZVPPall and diffuse functions. The polarisability is the electronic part alone, from the dipole in small static fields."}, "checks_against_measurements": ["On 1 measured peak cross section of a transition metal's compound, BEB on Hartree–Fock's levels is off by 0.30 Å² (2.0%), but that is too few to judge. BEB on G₀W₀'s levels is off by 9.7%.", "The rates, and the cross sections away from the peak, aren't checked.", "On 23 measured first photoelectron bands of transition metals' compounds (mostly closed shells), G₀W₀ is off by a mean of 0.25 eV (2.6%) and at most 0.7 eV, which passes the limit of 5% that was set beforehand. Their deeper levels aren't checked.", "On 16 measured polarisabilities (of hydrides, halides, three metallocenes and OsO4), ωB97M-V is off by a mean of 0.31 Å³ (3.6%), which passes the limit of 6% that was set beforehand, as do its trends. It had no case like this one, so this counts as unchecked."], "doubts": ["Some of these results are doubtful; see the notes after them."], "vertical_ionisation_energy_eV": {"ωB97M-V": 9.55, "PBE0-D3(BJ)": 9.29, "r²SCAN-D4": 9.1, "B2GP-PLYP-D3(BJ)": 9.33, "CCSD(T)": 9.44}, "Hartree–Fock_orbitals_[binding_eV,kinetic_eV,electrons]": [[11.0, 44.2, 2, "moved to the ionisation energy"], [13.9, 27.5, 2], [14.2, 24.6, 2], [15.4, 34.5, 2], [17.8, 87.2, 2], [18.5, 83.6, 6], [18.8, 78.6, 2], [19.3, 77.3, 2], [20.0, 74.2, 4], [21.2, 79.2, 2], [30.5, 16.3, 2], [42.9, 107.6, 4], [44.0, 104.1, 2], [58.0, 50.4, 4], [58.8, 50.5, 2], [98.6, 36.9, 2], [716.3, 1013.4, 6]], "BEB_cross_section_Å²": {"10 eV": 0.0519, "12 eV": 0.3, "15 eV": 0.765, "20 eV": 2.16, "30 eV": 5.12, "50 eV": 8.02, "70 eV": 9.06, "100 eV": 9.38, "200 eV": 8.18, "500 eV": 5.21, "1000 eV": 3.27}, "its_peak": {"eV": 96, "Å²": 9.38}, "BEB_rate_coefficient_for_Maxwellian_electrons_m³_per_s": {"kT = 2 eV": {"value": 1.5e-16, "with_the_methods'_highest_and_lowest_ionisation_energies": [1.5e-16, 2e-16]}, "kT = 3 eV": {"value": 1.2e-15, "with_the_methods'_highest_and_lowest_ionisation_energies": [1.2e-15, 1.4e-15]}, "kT = 5 eV": {"value": 8.6e-15, "with_the_methods'_highest_and_lowest_ionisation_energies": [8.6e-15, 9.3e-15]}, "kT = 10 eV": {"value": 5.1e-14, "with_the_methods'_highest_and_lowest_ionisation_energies": [5.1e-14, 5.3e-14]}}, "on_G₀W₀'s_levels": {"G₀W₀_levels_[binding_eV,kinetic_eV,electrons,make-up]": [[9.1, 42.4, 2, "68% W 5d, 21% W 6s"], [13.0, 31.6, 2, "87% Cl 3p"], [13.3, 27.1, 2, "86% Cl 3p"], [14.3, 40.9, 2, "69% Cl 3p, 20% F 2p"], [15.4, 89.1, 2, "98% F 2p"], [16.1, 84.1, 6, "94% F 2p"], [16.4, 76.9, 2, "87% F 2p"], [16.9, 76.5, 2, "81% F 2p"], [17.5, 71.4, 4, "74% F 2p"], [18.5, 79.8, 2, "79% F 2p"], [25.8, 16.4, 2, "90% Cl 3s"], [36.8, 109.3, 4, "92% F 2s"], [37.6, 105.0, 2, "84% F 2s"], [51.6, 50.6, 2, "99% W 5p", "DFT's"], [52.9, 50.0, 4, "96% W 5p", "DFT's"], [88.2, 37.4, 2, "98% W 5s", "DFT's"], [674.8, 1012.9, 6, "100% F 1s", "DFT's"]], "BEB_cross_section_Å²": {"10 eV": 0.12, "12 eV": 0.403, "15 eV": 1.07, "20 eV": 3.11, "30 eV": 6.55, "50 eV": 9.74, "70 eV": 10.8, "100 eV": 11.1, "200 eV": 9.52, "500 eV": 5.99, "1000 eV": 3.74}, "its_peak": {"eV": 92, "Å²": 11.1}, "BEB_rate_coefficient_for_Maxwellian_electrons_m³_per_s": {"kT = 2 eV": 2.2e-16, "kT = 3 eV": 1.7e-15, "kT = 5 eV": 1.2e-14, "kT = 10 eV": 6.5e-14}, "agreement": "Its first level, at 9.12 eV, is 3% below ωB97M-V's vertical ionisation energy without its spin–orbit shift. Its peak is 18% above that on Hartree–Fock's levels, and its rate at kT = 3 eV is 41% above theirs."}, "in_ωB97M-V": {"dipole_moment_D": 0.74, "mean_polarisability_Å³": 8.41}, "atoms_in_ωB97X-D3(BJ)_Å": "W 0.000 0.000 0.000; F 0.299 -1.730 -0.519; F 0.354 1.780 0.241; F 0.583 -0.377 1.707; Cl -1.581 0.359 -1.532", "notes_on_the_results": {"doubts": ["The triplet of WF3Cl lies too close to its singlet to be sure of its spin."]}, "run_times": ["ωB97X-D3(BJ) relaxations of a neutral species, with its vibrations, and its single points in four functionals and with spin–orbit coupling, and its ions at that structure, its Hartree–Fock orbitals and its dipole in small fields, in PySCF (5 atoms): 916 s on 8 vCPUs (Intel Xeon).", "a repeat of a neutral's Hartree–Fock orbitals, in PySCF (5 atoms): 13 s on 16 vCPUs (Intel Xeon).", "ωB97X-D3(BJ) single points of a neutral and its cation, with the neutral's Hartree–Fock orbitals and G0W0 levels, in PySCF (5 atoms): 48 s on 4 vCPUs (Intel Xeon)."]}